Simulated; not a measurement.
{"formula": "BaSb2Xe5F22", "space_group": "Fmmm", "property": "surface energy and band edges", "of": {"face": "(1 0 0)", "terminations": ["2 F, with 6 F at 0.76 Å beneath it as cut", "BaXe3F6, with 2 F at 1.51 Å beneath it as cut"]}, "method": {"name": "r²SCAN on a slab", "program": "dft"}, "notes": ["The cut breaks 4.2 Ba–F (2.77 to 2.78 Å) bonds per nm², for the two new faces together.", "The slab's two sides differ, so its energy and stress are their means, and any pair of numbers is in the order of the terminations.", "The slab is bare and stoichiometric. A learned potential (PET-OMat) chose its cut.", "The values leave out spin–orbit coupling.", "The remaining notes are on the crystal's structure and ground state.", "The gap of a halide in r²SCAN is typically 25 to 35% too narrow, by our tests."], "caution": "Some of these results are doubtful; see the notes after them.", "structure": {"cell": {"a": 12.271, "b": 13.779, "c": 13.706}, "sites": [["Ba", "4a", 0, 0, 0], ["Sb", "8d", 0.25, 0, 0.25], ["Xe", "4b", 0, 0, 0.5], ["Xe", "8c", 0, 0.25, 0.25], ["Xe", "8e", 0.25, 0.25, 0], ["F", "8h", 0, 0.3544, 0], ["F", "16m", 0, 0.1787, 0.1215], ["F", "16n", 0.1227, 0, 0.1704], ["F", "16o", 0.1838, 0.1162, 0], ["F", "32p", 0.1857, 0.0971, 0.3284]], "relaxed_in": "r²SCAN", "starting_structure": "a measured one from the Crystallography Open Database", "slab": {"atoms": 90, "thickness_A": 18.4, "surface_cell": {"a": 9.72, "b": 9.72, "gamma": 89.7}}}, "values": {"mean_surface_energy_J_per_m2": null, "ionisation_energy_eV": null, "electron_affinity_eV": null}, "ground_state": {"method": "r²SCAN", "program": "dft", "energy_above_hull_meV_per_atom": 0, "magnetic_order": "none"}, "notes_on_the_results": {"notes": ["As cut, the slab has an electric field inside, from a polar cut or from charge that passes between its sides, and it wasn't relaxed. Another termination of this face needn't have one. Such a field tilts a slab's levels, and makes its energy depend on its thickness. So its figures are unreliable, and none is given as a value."], "on_the_method": {"known_error": "None applies, since it gives no value."}}, "run_times": {"this_property": ["The learned potential PET-OMat, first guess at the structure, which DFT may not use (30 atoms): 12 s on 4 vCPUs (AMD EPYC).", "The learned potential PET-OMat, screening and relaxations of candidate slabs, 5 runs (at most 128 atoms): from 5.2 min (1 face) to 21 min (13 faces) on 16 vCPUs, summing to 49 min.", "r²SCAN single point, 19 runs: from 10 s (60 atoms, 4 k-points, cell with vacuum) to 22 min (150 atoms, 24 k-points, cell with vacuum) on 16 vCPUs, summing to 53 min.", "r²SCAN single point, 4 runs (30 atoms, 36 k-points): 45 to 62 s each on 4 vCPUs (Intel Xeon), summing to 3.4 min.", "r²SCAN relaxation in a fixed cell, 2 runs (4 k-points, cell with vacuum): 33 s (60 atoms, 7 steps) and 35 s (90 atoms, 6 steps) on 16 vCPUs (AMD EPYC).", "r²SCAN single point with band energies (90 atoms, 9 k-points, bands at 10 k-points, cell with vacuum): 91 s on 16 vCPUs (Intel Xeon).", "r²SCAN single point with band energies, 2 runs (30 atoms, bands at 1 k-point): 19 s (2×2×2 k-mesh) and 28 s (16 k-points) on 4 vCPUs (Intel Xeon).", "HSE06 single point with band energies (30 atoms, 2×2×2 k-mesh, bands at 2 k-points): 28 s on 16 vCPUs (AMD EPYC).", "HSE06 single point (60 atoms, 4 k-points, cell with vacuum): 45 s on 16 vCPUs (AMD EPYC).", "Together these used 29 vCPU-hours.", "These runs were for 6 cuts of its faces together."]}}